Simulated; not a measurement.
{"formula": "Nb3Pb", "space_group": "Pm-3n", "property": "relaxed structure and ground state", "method": {"name": "AM05", "program": "VASP 6.6.1", "in_general": "The crystal is relaxed with density functional theory in VASP, a plane-wave PAW code, using AM05, a GGA functional, with spin. DFT starts from a learned potential's guess (PET-MAD or PET-OMat) where that lies near the starting structure, and from the starting structure too where the guess goes far. A few collinear magnetic orders are tried wherever a moment survives, and the relaxation keeps the starting symmetry unless such an order lowers it. All this is at 0 K, for perfectly ordered crystals, without zero-point energy, spin–orbit coupling, a Hubbard U or long-range dispersion forces. VASP gives the energies, forces and stresses, and our own optimiser moves the atoms and the cell, with the stress corrected for the finite cutoff."}, "values": {"volume_Å3_per_atom": 18.62, "density_g_per_cm3": 10.84, "formation_energy_eV_per_atom": 0.069, "band_gap_eV": 0.0, "magnetic_order": "none"}, "structure": {"cell": {"a": 5.301}, "sites": [["Nb", "6c", 0.25, 0, 0.5], ["Pb", "2a", 0, 0, 0]], "relaxed_in": "AM05", "starting_structure": "a measured one from the Crystallography Open Database", "before_relaxation": {"space_group": "Pm-3n", "cell": {"a": 5.27}, "sites": [["Nb", "6c", 0.25, 0, 0.5], ["Pb", "2a", 0, 0, 0]]}}, "measured": ["Measured at an unlisted temperature: a = 5.270 Å (Monatshefte für Chemie 94, 473, 1963; COD 1523834). The relaxed volume is 1.8% larger."], "notes_on_the_results": {"notes": ["Relaxed Nb₃Pb: space group Pm-3n, 8 atoms in the primitive cell, 18.62 Å³ per atom, 10.84 g/cm³", "Neighbours: Nb has 10 Nb (2 at 2.65 and 8 at 3.25 Å) and 4 Pb at 2.96 Å. Pb has 12 Nb at 2.96 Å [icosahedron].", "Formation energy: 0.069 eV per atom, from bcc Nb (space group Im-3m) and fcc Pb (space group Fm-3m).", "Magnetism: no moments. No lower state came from starting with parallel or opposed spins.", "Band gap (AM05): none, so it is a metal. The density of states at the Fermi level, averaged over about 0.1 eV, is 1.74 per eV per atom."]}, "run_times": {"this_calculation": ["VASP, AM05 single point, 6 runs (8 atoms): from 33 s (32 k-points, spin-polarised, light settings) to 2.2 min (256 k-points, light settings) on 16 vCPUs (AMD EPYC), summing to 8.8 min.", "VASP, AM05 single point, 3 runs (16 atoms, 128 k-points, spin-polarised, light settings): 2.4 to 3.5 min each on 32 vCPUs, summing to 9.2 min.", "The learned potential PET-OMat, finite-difference Hessian to precondition DFT's relaxation (8 atoms): 11 s on 4 vCPUs (AMD EPYC).", "VASP, AM05 relaxation (8 atoms, 128 k-points, 4 steps): 56 s on 16 vCPUs (Intel Xeon).", "VASP, AM05 single point with band energies (8 atoms, 500 k-points, bands at 48 k-points): 58 s on 16 vCPUs (Intel Xeon).", "Together these used 7.8 vCPU-hours."]}}